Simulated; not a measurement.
{"material": "amorphous Ta₈₄Ge₉Ti₇ oxide", "family": "optical oxide films and glasses", "design": {"base": "Ta", "second": "Ti", "second_percent": 7, "third": "Ge", "third_percent": 9, "fourth": null, "fourth_percent": 0}, "nominal_atomic_percent": {"Ge": 2.63, "O": 70.76, "Ta": 24.56, "Ti": 2.05}, "method": "One cell of this glass, which learned potentials quenched from the melt and DFT then relaxed. One cell's values scatter about the glass's. Springs kept the hot anions from pairing. So fast a quench leaves more disorder than a real glass has, and the composition may really crystallise or unmix. VASP then calculated the cells in r²SCAN+rVV10 at one k-point, without spin. A cell counts as relaxed if no force is over 0.15 eV/Å. A learned potential proposes how the ions follow a strain or a field, and directions in which it slides are pinned. That can leave one cell's modulus a fifth too high. The moduli are Voigt's averages, an upper bound. Neighbours are counted within 1.32 times the cation's usual distance to its three nearest anions, and their means are over the cations. The mean bond length averages each kind of bond's median. The formation energy is from the elements' crystals and molecules, whose runs had their own cutoff and k-meshes, with no correction. The electrons' responses are plain r²SCAN's. The spectrum is of independent electrons on a finer mesh, with the empty bands raised by HSE06's shift. Tauc's line is fitted where α is 30,000 to 200,000 per cm, and no gap is given where it ends well below the cells' lowest transitions. The index is at 633 nm, from ε∞ in a finite field, with that spectrum's dispersion.", "check_against_measurements": {"summary": "Against measurements on dense films and bulk glasses of oxides and oxynitrides, this method's mean error, and its root-mean-square error in a change, were: density 1% low and 5% (45 cases); Young's modulus 18% low and 21% (29 cases); index 1% high and 3% (34 cases); dielectric constant κ 3% low and 37% (76 cases); Tauc gap 13% low and 23% (31 cases, and 1 with no value). Over amorphous materials of all sorts, they were 1% high and 2% for 50 bond lengths, and 1% high and 13% for 53 coordination numbers. No formation energy or thermal conductivity was compared.", "properties": {"density": {"bar": "met", "least_change_taken_as_resolved": "12%"}, "Young's modulus": {"bar": "missed, with an error in a change of 21% (23% among films), against a bar of 11% and 64% for predicting no change", "least_change_taken_as_resolved": "26%"}, "refractive index": {"bar": "missed, with an error in a change of 4.1% among films, against a bar of 3.5% and 19% for predicting no change", "least_change_taken_as_resolved": "7%"}, "dielectric constant κ": {"bar": "missed, with an error in a change of 37% (45% among films), against a bar of 15% and 90% for predicting no change", "least_change_taken_as_resolved": "57%"}, "Tauc gap": {"bar": "missed, with an error in a change of 23%, against a bar of 9% and 39% for predicting no change", "least_change_taken_as_resolved": "26%"}, "mean bond length": {"bar": "missed, with an error in a change of 2.7% among films, against a bar of 2% and 22% for predicting no change", "least_change_taken_as_resolved": "4%"}, "mean coordination number": {"bar": "missed, with an error in a change of 13% (15% among films), against a bar of 10% and 69% for predicting no change", "least_change_taken_as_resolved": "17%"}}}, "atoms_in_the_cell": {"Ge": 3, "O": 70, "Ta": 24, "Ti": 2}, "density_g_per_cm3": 7.484, "youngs_modulus_gpa": 116.166, "mean_coordination": 5.69, "mean_bond_length_angstrom": 1.943, "formation_energy_ev_per_atom": -2.938, "static_dielectric_constant": 20.833, "refractive_index": 2.162, "tauc_gap_ev": 4.574, "bulk_modulus_gpa": 85.435, "shear_modulus_gpa": 45.613, "electronic_dielectric_constant": 4.479, "hse06_gap_between_levels_at_gamma_ev": 4.479, "failures": [], "structure_from_the_learned_potential": {"cubic_cell_side_angstrom": 11.013, "positions_angstrom": {"Ge": [[8.285, 4.111, 0.809], [1.078, 5.533, 5.411], [4.635, 0.248, 4.938]], "O": [[5.35, 9.643, 5.057], [2.904, 10.669, 4.285], [4.946, 5.24, 9.657], [9.48, 2.878, 1.179], [4.341, 6.494, 7.409], [4.144, 8.636, 2.746], [4.305, 7.646, 0.426], [6.661, 3.598, 5.118], [7.396, 0.813, 10.733], [1.078, 9.727, 1.893], [7.474, 4.05, 2.629], [8.806, 9.801, 4.568], [2.159, 5.122, 6.708], [2.798, 8.467, 5.663], [7.771, 7.573, 4.043], [8.526, 5.242, 4.898], [8.089, 0.257, 6.871], [10.012, 6.696, 3.327], [9.694, 7.376, 8.995], [2.994, 0.093, 1.76], [10.302, 8.149, 0.981], [1.488, 7.723, 8.498], [9.063, 5.585, 1.452], [10.681, 4.926, 8.085], [5.829, 0.704, 8.397], [0.426, 2.291, 7.492], [10.986, 6.786, 5.8], [6.215, 1.158, 5.089], [0.417, 0.912, 0.357], [0.191, 4.022, 5.044], [8.628, 4.141, 9.9], [0.346, 3.194, 10.198], [0.175, 9.039, 4.511], [3.75, 3.193, 7.936], [8.881, 8.1, 6.609], [4.201, 1.794, 10.203], [2.129, 5.67, 3.997], [9.154, 1.59, 8.952], [0.067, 5.902, 10.84], [1.786, 7.34, 1.648], [9.191, 3.215, 6.801], [2.76, 9.471, 10.619], [4.617, 4.017, 3.495], [8.038, 9.613, 9.138], [0.965, 10.03, 7.185], [3.77, 5.138, 1.337], [0.934, 4.429, 1.9], [6.269, 6.605, 2.22], [6.701, 4.658, 0.217], [6.638, 3.649, 7.907], [2.64, 2.535, 1.685], [5.462, 10.874, 0.939], [3.683, 9.209, 7.947], [7.407, 1.211, 2.956], [5.601, 2.57, 1.574], [9.043, 10.508, 1.198], [7.745, 5.83, 7.609], [6.321, 8.406, 7.379], [2.397, 2.904, 4.155], [5.245, 7.188, 4.973], [0.232, 9.715, 9.85], [7.004, 6.894, 9.737], [6.817, 9.593, 2.645], [3.889, 0.777, 6.429], [9.355, 1.651, 4.782], [2.125, 5.377, 9.407], [0.973, 0.888, 5.103], [4.442, 1.365, 3.504], [2.488, 0.468, 8.762], [0.421, 1.648, 2.745]], "Ta": [[4.356, 1.333, 0.959], [3.375, 5.04, 8.168], [7.622, 0.425, 8.952], [9.591, 7.996, 4.93], [2.821, 4.305, 2.872], [5.817, 8.225, 3.48], [10.853, 2.347, 5.711], [6.918, 4.964, 9.194], [1.983, 9.574, 8.838], [10.773, 10.145, 0.59], [10.208, 3.137, 8.74], [6.057, 2.716, 3.524], [5.125, 6.058, 0.548], [1.548, 9.82, 5.46], [8.127, 5.857, 3.205], [8.022, 0.38, 5.06], [4.614, 8.153, 6.583], [0.271, 6.398, 9.059], [7.919, 7.876, 8.335], [2.829, 9.001, 1.397], [0.035, 6.618, 1.563], [4.03, 1.361, 8.269], [2.172, 1.239, 3.294], [0.335, 2.69, 1.086]], "Ti": [[7.755, 4.268, 6.392], [7.295, 0.023, 1.545]]}}, "structure_relaxed_by_dft": {"cubic_cell_side_angstrom": 10.862, "positions_angstrom": {"Ge": [[8.052, 4.04, 0.745], [1.091, 5.381, 5.391], [4.517, 0.336, 4.811]], "O": [[5.085, 9.569, 5.27], [2.93, 10.488, 4.057], [4.73, 5.301, 9.75], [9.137, 2.668, 1.051], [4.189, 6.591, 7.543], [4.238, 8.419, 2.81], [4.167, 7.726, 0.342], [6.469, 3.696, 5.018], [7.372, 1.239, 10.265], [1.111, 9.792, 2.221], [7.437, 4.024, 2.654], [9.223, 9.66, 4.62], [2.343, 4.871, 6.513], [2.862, 8.265, 5.708], [7.839, 7.671, 3.791], [8.283, 5.529, 4.971], [7.84, 10.822, 6.625], [9.94, 6.439, 3.303], [9.661, 7.292, 8.951], [3.246, 10.642, 1.537], [10.276, 8.068, 1.021], [1.505, 7.687, 8.354], [8.956, 5.487, 1.353], [10.609, 4.774, 7.862], [5.736, 0.694, 8.11], [0.375, 2.222, 6.813], [0.034, 6.624, 5.997], [6.146, 1.218, 5.062], [0.828, 0.856, 0.713], [10.859, 4.092, 4.868], [8.242, 4.06, 9.762], [0.105, 2.962, 9.882], [0.437, 8.396, 4.319], [3.611, 2.924, 8.096], [8.704, 8.032, 6.586], [4.255, 1.288, 10.121], [2.101, 5.417, 3.927], [9.194, 1.303, 8.502], [0.184, 5.858, 10.647], [1.76, 7.195, 1.885], [8.506, 3.376, 7.039], [1.945, 9.13, 10.659], [4.539, 3.76, 3.349], [7.98, 9.54, 9.264], [0.869, 9.848, 6.914], [3.605, 5.173, 1.444], [0.885, 4.281, 1.73], [6.21, 6.572, 2.313], [6.438, 4.701, 0.368], [5.819, 4.285, 7.647], [2.743, 2.293, 1.637], [5.925, 10.642, 1.061], [3.597, 9.552, 8.011], [7.619, 1.345, 3.001], [6.004, 2.351, 1.412], [9.094, 10.592, 1.078], [7.639, 5.922, 7.673], [6.229, 8.504, 7.609], [2.098, 2.533, 4.05], [5.508, 7.196, 5.266], [10.748, 9.937, 9.561], [6.876, 6.894, 9.815], [6.815, 9.899, 3.602], [3.63, 0.909, 6.224], [9.216, 1.674, 4.899], [2.14, 5.215, 9.16], [0.785, 0.39, 4.54], [4.641, 1.222, 3.226], [2.107, 0.594, 8.78], [0.137, 1.877, 2.76]], "Ta": [[4.564, 1.136, 1.032], [3.506, 4.842, 8.028], [7.554, 0.334, 8.526], [9.539, 7.764, 4.95], [2.768, 3.974, 2.884], [5.866, 8.272, 3.798], [0.125, 2.21, 4.885], [6.67, 5.074, 9.172], [1.628, 9.603, 8.697], [10.744, 9.89, 0.576], [10.075, 2.92, 8.116], [6.149, 2.592, 3.519], [4.987, 6.067, 0.707], [1.57, 9.513, 5.218], [8.002, 5.835, 3.114], [7.95, 0.187, 4.755], [4.536, 8.251, 6.801], [0.383, 6.252, 8.82], [7.896, 7.825, 8.36], [2.888, 8.688, 1.442], [0.086, 6.391, 1.572], [3.845, 1.071, 8.132], [1.81, 0.758, 2.723], [0.175, 2.676, 0.879]], "Ti": [[7.355, 4.523, 6.332], [7.49, 0.726, 1.118]]}}, "run_times": ["melt and quench on the learned potential PET-MAD-S 1.6 (with VASP's single points, to correct its pressure), 6 runs (96 to 103 atoms): 4,117 to 9,605 s each on 4 vCPUs (AMD EPYC, Intel Xeon).", "r²SCAN+rVV10 relaxation in VASP, 6 runs (96 to 103 atoms): 1,075 to 14,752 s each on 16 vCPUs (AMD EPYC).", "r²SCAN response to a field in VASP, 4 runs (96 to 99 atoms): 1,300 to 3,611 s each on 16 vCPUs (AMD EPYC, Intel Xeon).", "r²SCAN response to a field in VASP (again, by damped steps, as the Born charges had missed their sum rule), 2 runs (96 to 99 atoms): 3,977 to 4,367 s each on 16 vCPUs (AMD EPYC).", "r²SCAN+rVV10 force constants in VASP, 4 runs (96 to 99 atoms): 875 to 2,023 s each on 16 vCPUs (AMD EPYC, Intel Xeon).", "r²SCAN+rVV10 elastic constants in VASP, 6 runs (96 to 103 atoms): 2,330 to 3,095 s each on 16 vCPUs (AMD EPYC).", "HSE06 levels in VASP, 4 runs (96 to 99 atoms): 185 to 417 s each on 16 vCPUs (AMD EPYC, Intel Xeon).", "r²SCAN optical spectrum in VASP, 4 runs (96 to 99 atoms): 842 to 2,640 s each on 16 vCPUs (AMD EPYC)."]}